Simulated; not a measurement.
{"formula": "CdP2O6", "space_group": "C2/c", "property": "band gap", "method": {"name": "HSE06, without phonons or spin–orbit coupling, but for the values that name the coupling", "program": "dft"}, "notes": ["The remaining notes are on the crystal's structure and ground state.", "A real form can lie above another if it is made at high pressure or temperature. DFT can also misrank two forms, as r²SCAN puts rutile above anatase, and hcp Co above bcc."], "values": {"band_gap_eV": 6.14, "gap_type": "direct", "valence_top_at": "Γ", "conduction_bottom_at": "Γ", "least_direct_gap_eV": 6.14, "band_gap_with_spin_orbit_eV": 6.14}, "structure": {"cell": {"a": 12.498, "b": 8.648, "c": 10.473, "beta": 119.87}, "sites": [["Cd", "4c", 0.25, 0.25, 0], ["Cd", "4e", 0, 0.5356, 0.25], ["P", "8f", 0.0074, 0.2304, 0.4778], ["P", "8f", 0.1892, 0, 0.6899], ["O", "8f", 0.0415, 0.2584, 0.9184], ["O", "8f", 0.0489, 0.3633, 0.4257], ["O", "8f", 0.0931, 0.1361, 0.163], ["O", "8f", 0.1175, 0.1077, 0.5483], ["O", "8f", 0.2064, 0.4308, 0.8239], ["O", "8f", 0.219, 0.079, 0.8277]], "relaxed_in": "r²SCAN", "starting_structure": "a measured one from the Crystallography Open Database"}, "ground_state": {"method": "r²SCAN", "program": "dft", "energy_above_hull_meV_per_atom": 7, "band_gap_eV": 4.93, "magnetic_order": "none"}, "notes_on_the_results": {"notes": ["Spin–orbit coupling doesn't change the gap in r²SCAN on this structure, and so is taken not to change HSE06's.", "The remaining notes are on the crystal's structure and ground state.", "The crystal lies 7 meV per atom above another structure of this formula, one from the Materials Project in space group Pbca."], "on_the_method": {"known_error": "In our tests on 19 crystals other than halides to which it gave over 6 eV, HSE06 missed the measured gap, mostly an edge of absorption, by 0.65 eV on average, and was usually too narrow."}}, "run_times": {"this_property": ["HSE06 single point with band energies (36 atoms, 15 k-points, bands at 6 k-points): 28 s on 16 vCPUs (AMD EPYC).", "r²SCAN+SOC single point with band energies (36 atoms, 18 k-points, with a search for the band edges over many further k-points): 27 s on 16 vCPUs (AMD EPYC).", "Together these used 15 vCPU-minutes.", "Of these, the runs added for a study of the band edges with spin–orbit coupling (methods run: r²SCAN+SOC) used 7.2 vCPU-minutes.", "A calculation may also rest on runs that weren't added for it."]}}